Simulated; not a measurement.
{"step": "CH3OH* → CH2OH* + H*", "face": "tetragonal MoSi₂(112)", "about": "Part of a network of reactions for the thermal atomic layer deposition of MoSi2 on itself. The slab was cut from the crystal at rev-vdW-DF2's lattice (a = 3.215, c = 7.867 Å), and is 8.3 Å thick, with its lowest 57% of atoms held and Si outermost. In rev-vdW-DF2 it had the lowest surface energy of 19 endings of 9 low-index faces that aren't polar, each in its smallest cell, at chemical potentials midway between those of the film's equilibria with its two neighbouring solids. In rev-vdW-DF2's tests of this slab with Cl, CO and an adatom, a finer k-mesh than the energies' moved an energy of adsorption by up to 0.02 eV (1.8%), a wider cell (where the site was the same) by 0.03 eV (2.3%), and more held layers by 0.09 eV (7.4%), where the percentages are of those energies' mean size. Its outer atoms shift off their symmetric places, in patterns that lie within 0.02 eV a cell of one another. The film is taken to be this form of the crystal, though it may grow in another, or be amorphous.", "method": "Plane-wave PAW DFT in our DFT code. rev-vdW-DF2 made the structures and vibrations, from starts that learned potentials proposed, and r²SCAN+rVV10, optB88-vdW and RPBE are single points on those structures. optB88-vdW is close kin to rev-vdW-DF2, so their agreement shows little, and RPBE has no dispersion, so it binds large fragments too weakly. A star marks what is adsorbed. Each fragment is alone in its cell on a clean face, where a film that grows is crowded and rough. Energies are electronic, with no zero-point energy unless they say so. The slab is Mo24Si60, with its lowest 48 atoms held, in a cell of 1.24 nm² by 25 Å, with a dipole correction. Its k-mesh is 2×2 shifted for structures and 3×3 for energies, which are extrapolated from a Gaussian smearing of 0.2 eV. Each energy had a search for lower electronic states. rev-vdW-DF2's also tested for a magnet, and the other methods have spin only where it found one. Wavenumbers are with the slab held still, so by the reduced mass the stretch of a bond to one of its atoms is too low, by up to about half where that atom is much the lighter. Reactants and products are each at their lowest found, and apart, from runs that aren't among those timed here. Free molecules and solids were relaxed in rev-vdW-DF2 too, in cells and meshes of their own, and each method has one cutoff for them and the slab. Atoms count as bonded within 1.22 times the sum of their covalent radii plus 0.1 Å, and hollows of different stacking aren't told apart.", "search": "The learned potential PET-MAD began 18 scans and 40 guesses with the bonds half made, and refined the lowest, which it also tried at 24 other places. Another learned potential climbed from 32 copies of the lowest tops. DFT tried 4 of the lowest paths, and a lower one may exist. Moves between sites and conformers are taken to be faster than the step. One calculator jumped between all these structures, which is the likely cause of any warning on its trajectory's energy.", "known_errors": ["Against 15 barriers of small molecules on Ru, Rh, Ir and NiAl, derived from measurements (three are those of functionals that match molecular beams, one of them RPBE), the mean absolute error was 0.41 eV (46% of the mean size) in rev-vdW-DF2, 0.50 (55%) in r²SCAN+rVV10, 0.35 (39%) in optB88-vdW and 0.16 (18%) in RPBE. On average rev-vdW-DF2 put the 7 from the gas 0.56 eV (77%) too low, the 5 splittings on the surface 0.29 eV (31%) too low and the 3 recombinations 0.28 eV (22%) too high. In rev-vdW-DF2, 29 differences between them of over 0.2 eV (0.87 on average) were 58% off, and 86% had the right sign. So rev-vdW-DF2 missed our pass mark (0.2 eV and 25%, with differences under 50% off and 85% right in sign). RPBE met it. Trends between faces are barely tested. No measured case had a halogen, a precursor or a large ligand, or was on Mo or a silicide.", "A random 162 steps were searched again on PET-MAD alone, about three times as hard and from another seed. In rev-vdW-DF2 its top was over 0.1 eV lower (about 14% of a typical barrier) in 24, and that much higher in 11. Only 10 of the lower ones were converged saddles that lead to the products, and those were at most 0.5 eV lower.", "As a test of the program alone, VASP made r²SCAN+rVV10 single points on the same structures for 1099 steps of smaller fragments without spin. Its barriers differed from our DFT code's by a mean 0.004 eV (0.6% of their mean size), and by at most 0.03."], "outcome": "The top is a saddle that was converged on DFT's forces, with a negative curvature along its mode. DFT relaxations from its two sides gave the structures before and after it. Those could stop at 0.05 eV/Å, so either may be a shelf and no true minimum.", "top_above_the_reactants_eV": {"rev-vdW-DF2": 1.7, "r²SCAN+rVV10": 1.79, "optB88-vdW": 1.77, "RPBE": 1.68, "range": "0.11 eV, 6% of their mean size (0.09 eV without RPBE)"}, "top_above_the_free_molecule_eV": {"rev-vdW-DF2": 1.0, "r²SCAN+rVV10": 0.96, "optB88-vdW": 1.06, "RPBE": 1.48, "range": "0.52 eV, 46% of their mean size (0.10 eV without RPBE)", "signs": "agree"}, "reaction_energy_eV": {"rev-vdW-DF2": -0.35, "r²SCAN+rVV10": -0.4, "optB88-vdW": -0.39, "RPBE": -0.42, "range": "0.07 eV, 18% of their mean size (0.05 eV without RPBE)", "signs": "agree"}, "rates": {"about": "By transition-state theory, at kT/h over the highest in free energy of the top and the two sides, with no tunnelling, diffusion or count of equivalent paths. Where two fragments meet, a constant is per site, and is to be multiplied by both coverages. The adsorbate's atoms vibrate harmonically on a rigid slab, with imaginary modes and those under 50 cm⁻¹ raised to that, which understates the entropy of what is loosely bound.", "°C": [200, 300, 400], "forward": {"rev-vdW-DF2_zero_point_change_to_the_top_eV": -0.19, "rev-vdW-DF2_prefactor_over_the_top_at_300_°C_per_s": "3.1e+12", "log10_rate_constant_per_s": {"rev-vdW-DF2": [-3.6, -0.8, 1.2], "r²SCAN+rVV10": [-4.7, -1.6, 0.5], "optB88-vdW": [-4.4, -1.4, 0.7], "RPBE": [-3.5, -0.7, 1.3], "range": [1.2, 0.9, 0.8], "range_without_RPBE": [1.1, 0.8, 0.7]}}, "backward": {"rev-vdW-DF2_zero_point_change_to_the_top_eV": -0.06, "rev-vdW-DF2_prefactor_over_the_top_at_300_°C_per_s": "7.2e+12", "log10_rate_constant_per_s": {"rev-vdW-DF2": [-8.4, -4.6, -2.0], "r²SCAN+rVV10": [-9.9, -5.9, -3.1], "optB88-vdW": [-9.5, -5.6, -2.8], "RPBE": [-8.9, -5.1, -2.4], "range": [1.5, 1.3, 1.1], "range_without_RPBE": [1.5, 1.3, 1.1]}}, "from_the_gas": {"about": "Of an ideal gas that is trapped at every collision, and then either leaves or takes this step, on 15 sites a nm².", "collisions_per_site_and_s_at_10_Pa": [14000.0, 13000.0, 12000.0], "log10_chance_per_collision": {"rev-vdW-DF2": [-13.1, -11.4, -10.1], "r²SCAN+rVV10": [-12.8, -11.1, -9.9], "optB88-vdW": [-13.9, -12.0, -10.6], "RPBE": [-18.3, -15.7, -13.8], "range": [5.5, 4.6, 3.9], "range_without_RPBE": [1.1, 0.9, 0.7]}}}, "in_rev-vdW-DF2": {"apart": {"CH3OH*": "O to 1 Si", "CH2OH*": "C to 1 Si", "H*": "H to 1 Si"}, "along_the_path": {"before": {"eV_against_the_top_on_the_structures_mesh": -1.42, "parting_C1–H2_Å": 1.1, "bonded": "no bond to the slab"}, "top": {"eV_against_the_top_on_the_structures_mesh": 0.0, "parting_C1–H2_Å": 1.5, "bonded": "C to 1 Si; H to 1 Si"}, "after": {"eV_against_the_top_on_the_structures_mesh": -1.4, "parting_C1–H2_Å": 2.93, "bonded": "C to 1 Si; H to 1 Si"}}, "at_the_top": {"bonds_to_the_slab_Å": {"C1–Si(s)": [2.23], "H2–Si(s)": [1.69]}, "own_bonds_Å": {"C1–H3": 1.1, "C1–H4": 1.11, "C1–O5": 1.39, "O5–H6": 0.99}, "bader_charge_e": -0.39, "bader_charges_e": {"C1": 0.25, "H2": -0.22, "H3": 0.06, "H4": 0.05, "O5": -1.07, "H6": 0.53}, "work_function_eV": {"clean": 4.58, "with_it": 4.44}, "largest_move_of_a_slab_atom_Å": 0.12, "wavenumbers_cm-1": "1217i 56 76 153 217 368 434 742 860 1019 1094 1149 1315 1377 1506 2860 2993 3388", "structure_Å": "C1 0.00 0.00 2.18; H2 0.74 -0.53 0.99; H3 0.95 0.01 2.74; H4 -0.54 0.94 2.40; O5 -0.71 -1.15 2.49; H6 -1.47 -1.24 1.87; Si(s) -0.09 0.60 0.04"}}, "notes": ["No barrier was sought between the gas and its adsorbed state."], "run_times": ["a search for a fragment's poses with the learned potential PET-MAD (90 atoms): 216 s on 16 vCPUs (AMD EPYC).", "a search for a step's saddles with the learned potential PET-MAD (90 atoms): 2,058 s on 16 vCPUs (AMD EPYC).", "rev-vdW-DF2 search for a saddle and its ends in our DFT code, with the learned potential PET-MAD choosing the steps, 2 runs (90 atoms): 554 to 1,292 s each on 16 vCPUs (AMD EPYC).", "rev-vdW-DF2 relaxation of a slab in our DFT code (84 atoms): 23 s on 16 vCPUs (AMD EPYC).", "rev-vdW-DF2 single point on a slab in our DFT code, with a search for lower electronic states, 3 runs (84 to 90 atoms): 16 to 231 s each on 16 vCPUs (AMD EPYC).", "r²SCAN+rVV10 single point on a slab in our DFT code, with a search for lower electronic states, 2 runs (84 to 90 atoms): 92 to 152 s each on 16 vCPUs (AMD EPYC).", "optB88-vdW single point on a slab in our DFT code, with a search for lower electronic states, 2 runs (84 to 90 atoms): 29 to 50 s each on 16 vCPUs (AMD EPYC).", "RPBE single point on a slab in our DFT code, with a search for lower electronic states, 2 runs (84 to 90 atoms): 41 to 44 s each on 16 vCPUs (AMD EPYC).", "searches for saddles and their ends with a learned potential, and not DFT (90 atoms): 39 s on one shared H100.", "rev-vdW-DF2 force constants of an adsorbate by finite differences in our DFT code (90 atoms): 513 s on 16 vCPUs (AMD EPYC)."]}